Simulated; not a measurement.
{"formula": "C13H13BrN2O2", "space_group": "P2_1", "property": "effective masses", "method": {"name": "r²SCAN+rVV10 without spin–orbit coupling or phonons, as the bare bands' conductivity masses, averaged over each edge's carriers at 300 K", "program": "The DFT code and BoltzTraP2 26.3.1"}, "notes": ["A carrier's mass is the harmonic mean over directions.", "The distance to the next band is the least at one k-point, among the states within 0.1 eV of the edge.", "A density-of-states mass gives the effective density of states at 300 K, and can lie under the conductivity mass where a band isn't parabolic.", "Values are capped at 50 mₑ. A heavier mass is only rough, and the interpolation's noise can make it far too light.", "Coordinates of k are in the reciprocal axes of the conventional cell.", "The remaining notes are on the crystal's structure and ground state.", "In a crystal of molecules, the gap in r²SCAN+rVV10 was typically 35 to 45% narrower than by G₀W₀ in our tests."], "values": {"electron_mass_mₑ": 3.3, "electron_masses_by_direction_mₑ": {"along b": 1.1, "along a": 45, "normal to the ab plane": "over 50"}, "electron_density_of_states_mass_mₑ": 8.0, "effective_density_of_conduction_states_at_300_K_per_cm3": 5.7e+20, "conduction_bottom_at": "near k = (0, 0.47, 0)", "distance_to_the_next_conduction_band_eV": 0.0, "hole_mass_mₑ": 14, "hole_masses_by_direction_mₑ": {"along b": 6.1, "along a": 38, "normal to the ab plane": "over 50"}, "hole_density_of_states_mass_mₑ": 7.3, "effective_density_of_valence_states_at_300_K_per_cm3": 5e+20, "valence_top_at": "zone-boundary point k = (0.5, 0, 0)", "distance_to_the_next_valence_band_eV": 0.14}, "structure": {"cell": {"a": 10.312, "b": 5.587, "c": 11.038, "beta": 108.85}, "sites": [["C", "2a", 0.0041, 0, 0.3712], ["C", "2a", 0.0089, 0.2209, 0.3152], ["C", "2a", 0.0937, 0.3534, 0.015], ["C", "2a", 0.1084, 0.8287, 0.766], ["C", "2a", 0.1223, 0.3869, 0.6553], ["C", "2a", 0.2335, 0.7132, 0.7904], ["C", "2a", 0.242, 0.4913, 0.7358], ["C", "2a", 0.3093, 0.1673, 0.0892], ["C", "2a", 0.3786, 0.3685, 0.7608], ["C", "2a", 0.3825, 0.9287, 0.1253], ["C", "2a", 0.3989, 0.858, 0.2646], ["C", "2a", 0.4348, 0.6688, 0.6167], ["C", "2a", 0.4517, 0.4223, 0.6608], ["H", "2a", -0.0086, 0.3117, 0.0158], ["H", "2a", 0.0918, 0.4037, 0.9188], ["H", "2a", 0.0966, 0.9164, 0.4334], ["H", "2a", 0.102, 1.0003, 0.8092], ["H", "2a", 0.1273, 0.214, 0.6123], ["H", "2a", 0.1378, 0.498, 0.0816], ["H", "2a", 0.3271, 0.7931, 0.8526], ["H", "2a", 0.3206, 0.7925, 0.061], ["H", "2a", 0.3252, 0.9418, 0.3031], ["H", "2a", 0.3619, 0.1735, 0.7551], ["H", "2a", 0.3898, 0.664, 0.2692], ["H", "2a", 0.412, 0.3063, 0.5775], ["H", "2a", 0.4666, 0.3694, 0.9593], ["O", "2a", 0.1733, 0.1388, 0.0545], ["O", "2a", 0.3635, 0.3598, 0.0899], ["N", "2a", 0.4198, 0.8631, 0.5788], ["N", "2a", 0.4794, 0.445, 0.8804], ["Br", "2a", 0.1794, 0.3838, 0.3512]], "relaxed_in": "r²SCAN+rVV10", "starting_structure": "a measured one from the Crystallography Open Database"}, "ground_state": {"method": "r²SCAN+rVV10", "program": "dft", "energy_above_hull_meV_per_atom": 266, "magnetic_order": "none"}, "notes_on_the_results": {"notes": ["Electrons, whose edge lies at a point near k = (0, 0.47, 0): 1.15 mₑ along b, 44.8 along a and 210 normal to the ab plane, with a harmonic mean of 3.34. Their density-of-states mass, with all bands and valleys, is 8.01 mₑ. At the edge's own wavevector, the next band lies 0.04 eV higher. Among the states within 0.1 eV of the edge, that vertical distance falls to zero.", "Holes, whose edge lies at the zone-boundary point k = (0.5, 0, 0): 6.06 mₑ along b, 37.5 along a and 62 normal to the ab plane, with a harmonic mean of 14.4. Their density-of-states mass, with all bands and valleys, is 7.34 mₑ. At the edge's own wavevector, the next band lies 0.32 eV lower. Among the states within 0.1 eV of the edge, that vertical distance falls to about 0.14 eV.", "The remaining notes are on the crystal's structure and ground state.", "Its volume ends 6% smaller than in the measured structure from which it began. The calculation leaves out thermal and zero-point expansion."], "on_the_method": {"known_error": "We have no test on crystals of molecules or on bands as narrow as its electrons' and holes', whose masses depend strongly on the functional, and whose real carriers often hop as small polarons."}}, "run_times": {"this_property": ["r²SCAN+rVV10 single point with band energies, 7 runs (62 atoms, 16 k-points): from 15 s (bands at 1 k-point) to 3.6 min (bands at 320 k-points) on 16 vCPUs, summing to 11 min.", "BoltzTraP2, band interpolation and Boltzmann transport (62 atoms, 6 bands, 719 irreducible k-points): 16 s on 4 vCPUs (Intel Xeon).", "Together these used 2.9 vCPU-hours."]}}